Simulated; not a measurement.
{"step": "AlH(CH3)2Br* → AlH(CH3)2* + Br*", "face": "Al₃Ta(110)", "about": "Part of a network of reactions for the thermal atomic layer deposition of Al3Ta on itself. The slab was cut from the crystal at rev-vdW-DF2's lattice (a = 3.846, c = 8.550 Å), and is 8.1 Å thick, with its lowest 57% of atoms held and Al outermost. In rev-vdW-DF2 it had the lowest surface energy of 23 endings of 9 low-index faces that aren't polar, each in its smallest cell, at chemical potentials midway between those of the film's equilibria with its two neighbouring solids. In rev-vdW-DF2's tests of this slab with Cl, CO and an adatom, a finer k-mesh than the energies' moved an energy of adsorption by up to 0.01 eV (0.7%), a wider cell (where the site was the same) by 0.01 eV (0.6%), and more held layers by 0.04 eV (2.3%), where the percentages are of those energies' mean size.", "method": "Plane-wave PAW DFT in our DFT code. rev-vdW-DF2 made the structures and vibrations, from starts that learned potentials proposed, and r²SCAN+rVV10, optB88-vdW and RPBE are single points on those structures. optB88-vdW is close kin to rev-vdW-DF2, so their agreement shows little, and RPBE has no dispersion, so it binds large fragments too weakly. A star marks what is adsorbed. Each fragment is alone in its cell on a clean face, where a film that grows is crowded and rough. Energies are electronic, with no zero-point energy unless they say so. The slab is Al66Ta18, with its lowest 48 atoms held, in a cell of 1.40 nm² by 27.5 Å, with a dipole correction. Its k-mesh is 2×2 shifted for structures and 3×3 for energies, which are extrapolated from a Gaussian smearing of 0.2 eV. Each energy had a search for lower electronic states. rev-vdW-DF2's also tested for a magnet, and the other methods have spin only where it found one. Wavenumbers are with the slab held still, so by the reduced mass the stretch of a bond to one of its atoms is too low, by up to about half where that atom is much the lighter. Reactants and products are each at their lowest found, and apart, from runs that aren't among those timed here. For a metal complex that any cycle doses, a whole silane, H2, O2, O3 and N2O, that is only among the forms in which it lands from the gas. Atoms count as bonded within 1.22 times the sum of their covalent radii plus 0.1 Å, and hollows of different stacking aren't told apart.", "search": "The learned potential PET-MAD began 18 scans and 40 guesses with the bonds half made, and refined the lowest, which it also tried at 24 other places. Another learned potential climbed from 32 copies of the lowest tops. DFT tried 3 of the lowest paths, and a lower one may exist. Moves between sites and conformers are taken to be faster than the step. One calculator jumped between all these structures, which is the likely cause of any warning on its trajectory's energy.", "known_errors": ["Against 15 barriers of small molecules on Ru, Rh, Ir and NiAl, derived from measurements (three are those of functionals that match molecular beams, one of them RPBE), the mean absolute error was 0.41 eV (46% of the mean size) in rev-vdW-DF2, 0.50 (55%) in r²SCAN+rVV10, 0.35 (39%) in optB88-vdW and 0.16 (18%) in RPBE. On average rev-vdW-DF2 put the 7 from the gas 0.56 eV (77%) too low, the 5 splittings on the surface 0.29 eV (31%) too low and the 3 recombinations 0.28 eV (22%) too high. In rev-vdW-DF2, 29 differences between them of over 0.2 eV (0.87 on average) were 58% off, and 86% had the right sign. So rev-vdW-DF2 missed our pass mark (0.2 eV and 25%, with differences under 50% off and 85% right in sign). RPBE met it. Trends between faces are barely tested. No measured case had a halogen, a precursor or a large ligand, or was on Mo or a silicide.", "In all 26 whole reactions that were checked against tabulated enthalpies (of metal halides, carbonyls and RuO₄), all four methods put the way from the gaseous precursor to the film too far uphill, by a mean 1.6 to 1.9 eV a molecule (47% to 57% of the mean size). Their spread doesn't show this error, and how it's shared among the steps is unknown.", "A random 162 steps were searched again on PET-MAD alone, about three times as hard and from another seed. In rev-vdW-DF2 its top was over 0.1 eV lower (about 14% of a typical barrier) in 24, and that much higher in 11. Only 10 of the lower ones were converged saddles that lead to the products, and those were at most 0.5 eV lower.", "As a test of the program alone, VASP made r²SCAN+rVV10 single points on the same structures for 1099 steps of smaller fragments without spin. Its barriers differed from our DFT code's by a mean 0.004 eV (0.6% of their mean size), and by at most 0.03."], "outcome": "The top is a saddle that was converged on DFT's forces, with a negative curvature along its mode. DFT relaxations from its two sides gave the structures before and after it. Those could stop at 0.05 eV/Å, so either may be a shelf and no true minimum.", "top_above_the_reactants_eV": {"rev-vdW-DF2": 0.49, "r²SCAN+rVV10": 0.4, "optB88-vdW": 0.69, "RPBE": 0.8, "range": "0.40 eV, 67% of their mean size (0.29 eV without RPBE)"}, "reaction_energy_eV": {"rev-vdW-DF2": -0.27, "r²SCAN+rVV10": -0.4, "optB88-vdW": -0.13, "RPBE": -0.11, "range": "0.29 eV, 127% of their mean size (0.27 eV without RPBE)", "signs": "agree"}, "rates": {"about": "By transition-state theory, at kT/h over the highest in free energy of the top and the two sides, with no tunnelling, diffusion or count of equivalent paths. Where two fragments meet, a constant is per site, and is to be multiplied by both coverages. The adsorbate's atoms vibrate harmonically on a rigid slab, with imaginary modes and those under 50 cm⁻¹ raised to that, which understates the entropy of what is loosely bound.", "°C": [200, 300, 400], "forward": {"rev-vdW-DF2_zero_point_change_to_the_top_eV": -0.02, "rev-vdW-DF2_prefactor_over_the_top_at_300_°C_per_s": "3.9e+11", "log10_rate_constant_per_s": {"rev-vdW-DF2": [6.5, 7.4, 8.0], "r²SCAN+rVV10": [7.5, 8.2, 8.7], "optB88-vdW": [4.5, 5.7, 6.6], "RPBE": [3.2, 4.7, 5.7], "range": [4.3, 3.5, 3.0], "range_without_RPBE": [3.0, 2.5, 2.1]}}, "backward": {"rev-vdW-DF2_zero_point_change_to_the_top_eV": -0.02, "rev-vdW-DF2_prefactor_over_the_top_at_300_°C_per_s": "2.8e+12", "log10_rate_constant_per_s": {"rev-vdW-DF2": [4.5, 5.9, 6.9], "r²SCAN+rVV10": [4.0, 5.5, 6.6], "optB88-vdW": [3.9, 5.4, 6.5], "RPBE": [2.9, 4.6, 5.8], "range": [1.6, 1.3, 1.1], "range_without_RPBE": [0.6, 0.5, 0.4]}}}, "in_rev-vdW-DF2": {"apart": {"AlH(CH3)2Br*": "Br to 1 Al; H to 1 Al", "AlH(CH3)2*": "Al to 2 Al and 1 Ta; C to 1 Al; H to 1 Al", "Br*": "Br to 2 Al"}, "along_the_path": {"before": {"eV_against_the_top_on_the_structures_mesh": -0.18, "parting_Al1–Br2_Å": 2.54, "bonded": "Al to 2 Al and 1 Ta; Br to 1 Al; C to 1 Al; H to 1 Al and 1 Ta"}, "top": {"eV_against_the_top_on_the_structures_mesh": 0.0, "parting_Al1–Br2_Å": 3.54, "bonded": "Al to 3 Al and 1 Ta; Br to 1 Al; C to 1 Al; H to 1 Ta"}, "after": {"eV_against_the_top_on_the_structures_mesh": -0.01, "parting_Al1–Br2_Å": 4.07, "bonded": "Al to 3 Al and 1 Ta; Br to 2 Al; C to 1 Al; H to 1 Ta"}}, "at_the_top": {"bonds_to_the_slab_Å": {"Al1–Al(s)": [2.6, 2.87, 3.12], "Al1–Ta(s)": [2.76], "Br2–Al(s)": [2.45], "C7–Al(s)": [2.26], "H11–Ta(s)": [1.86]}, "own_bonds_Å": {"Al1–C3": 1.97, "Al1–C7": 2.12, "Al1–H11": 1.81}, "bader_charge_e": -1.22, "bader_charges_e": {"Al1": 1.82, "Br2": -0.77, "C3": -0.72, "C7": -0.92}, "work_function_eV": {"clean": 4.01, "with_it": 4.09}, "d_band_centre_of_the_bonded_atoms_when_clean_eV": 0.47, "largest_move_of_a_slab_atom_Å": 0.18, "wavenumbers_cm-1": "27i 38 49 83 94 120 147 166 175 190 253 292 410 430 559 608 622 638 682 929 1178 1210 1371 1379 1390 1400 1525 2895 2917 2950 2987 2994 3003", "structure_Å": "Al1 0.00 0.00 1.48; Br2 2.95 -1.70 2.44; C3 -0.12 1.16 3.07; H4 0.25 2.18 2.92; H5 -1.16 1.23 3.43; H6 0.48 0.71 3.88; C7 -0.60 -1.84 2.33; H8 0.20 -1.74 3.09; H9 -1.57 -1.57 2.78; H10 -0.64 -2.94 2.16; H11 1.59 0.09 0.61; Ta(s) 0.91 0.13 -1.12; Al(s) -1.83 0.12 -1.04; Al(s) -0.47 2.41 -0.02; Al(s) -0.51 -2.14 0.09; Al(s) 2.31 -2.10 0.11"}}, "run_times": ["a search for a fragment's poses with the learned potential PET-MAD (95 atoms): 519 s on 16 vCPUs (AMD EPYC).", "a search for a step's saddles with the learned potential PET-MAD (95 atoms): 1,062 s on 16 vCPUs (AMD EPYC).", "rev-vdW-DF2 search for a saddle and its ends in our DFT code, with the learned potential PET-MAD choosing the steps, 2 runs (95 atoms): 683 to 1,231 s each on 16 vCPUs (AMD EPYC, Intel Xeon).", "rev-vdW-DF2 relaxation of a slab in our DFT code (84 atoms): 35 s on 16 vCPUs (AMD EPYC).", "rev-vdW-DF2 single point on a slab in our DFT code, with a search for lower electronic states, 3 runs (84 to 95 atoms): 17 to 809 s each on 16 vCPUs (AMD EPYC, Intel Xeon).", "r²SCAN+rVV10 single point on a slab in our DFT code, with a search for lower electronic states, 2 runs (84 to 95 atoms): 101 to 403 s each on 16 vCPUs (AMD EPYC, Intel Xeon).", "optB88-vdW single point on a slab in our DFT code, with a search for lower electronic states, 2 runs (84 to 95 atoms): 38 to 53 s each on 16 vCPUs (AMD EPYC).", "RPBE single point on a slab in our DFT code, with a search for lower electronic states, 2 runs (84 to 95 atoms): 43 to 118 s each on 16 vCPUs (AMD EPYC, Intel Xeon).", "searches for saddles and their ends with a learned potential, and not DFT (95 atoms): 8 s on one shared H100.", "rev-vdW-DF2 force constants of an adsorbate by finite differences in our DFT code, 2 runs (95 atoms): 1,159 to 1,946 s each on 16 vCPUs (Intel Xeon)."]}